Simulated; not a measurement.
{"formula": "Ag6ZnSb", "space_group": "P-1", "property": "plasma frequency and Fermi velocity", "method": {"name": "r²SCAN", "program": "The DFT code and BoltzTraP2 26.3.1", "known_error": "In our tests on 28 metals, its plasma frequencies missed the measured ones by 13% in the median and were mostly too high, most of all in the magnets Fe and FeSn, at 1.7 and 2.6 times the measured."}, "notes": ["BoltzTraP2 interpolated the bands from 1977 irreducible k-points. The sums over the Fermi surface are at 300 K, without spin–orbit coupling. The plasma frequency is Drude's, unscreened. All electrons are taken to have one mean free path λ, which isn't calculated. Correlations that make electrons heavier are left out."], "structure": {"cell": {"a": 4.959, "b": 5.391, "c": 5.685, "alpha": 92.65, "beta": 95.12, "gamma": 96.13}, "sites": [["Ag", "2i", 0.0219, 0.4267, 0.7596], ["Ag", "2i", 0.2467, 0.946, 0.6007], ["Ag", "2i", 0.4651, 0.7483, 0.0282], ["Zn", "1a", 0, 0, 0], ["Sb", "1h", 0.5, 0.5, 0.5]], "relaxed_in": "r²SCAN", "starting_structure": "a calculated one from the Alexandria database"}, "values": {"plasma_frequency_eV": 5.05, "rms_fermi_velocity_1e5_m_per_s": 8.44, "resistivity_times_mean_free_path_1e-16_ohm_m2": 17.5, "lowest_plasma_frequency_eV": 4.2, "highest_plasma_frequency_eV": 5.75, "resistivity_times_mean_free_path_along_best_axis_1e-16_ohm_m2": 13.7, "resistivity_times_mean_free_path_along_worst_axis_1e-16_ohm_m2": 24.1}, "ground_state": {"method": "r²SCAN", "program": "dft", "energy_above_hull_meV_per_atom": 105, "magnetic_order": "none"}, "notes_on_the_results": {"notes": ["The plasma frequency is 5.75 eV at 19° from [110], 5.06 at 9° from [1−11] and 4.20 at 7° from [011], with a root mean square of 5.05. On their own k-mesh, these sums have 0.26 states per eV and atom at the Fermi level.", "The resistivity times λ is 13.7 × 10⁻¹⁶ Ω m² at 19° from [11−1], 17.8 at 11° from [1−11] and 24.1 at 3° from [011], with a harmonic mean of 17.5."]}, "run_times": {"this_property": ["r²SCAN single point with band energies, 6 runs (8 atoms, 300 k-points): from 20 s to 34 s (both of those: bands at 320 k-points) on 16 vCPUs (Intel Xeon), summing to 2.7 min.", "BoltzTraP2, band interpolation and Boltzmann transport, 3 runs (8 atoms, 3 bands): from 7 s (244 irreducible k-points) to 20 s (1,977 irreducible k-points) on 4 vCPUs (AMD EPYC), summing to 34 s.", "Together these used 45 vCPU-minutes."]}}